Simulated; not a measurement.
{"formula": "LaCuAu11", "space_group": "C2/m", "property": "Bader charges", "method": {"name": "r²SCAN, with Bader's analysis of the density", "program": "our DFT code", "known_error": "In our tests on over 100 crystals, our DFT code's and VASP's mean charges of an element differed by 0.01 e in the median, and by about 0.3 e at most, in perchlorates, where our DFT code's match a calculation with all the electrons."}, "notes": ["Sites are numbered by element in the order of the structure's list, and are given only where an element's atoms differ by 0.05 e or more.", "A Bader charge is not an oxidation state: in a salt it's usually smaller, and in an alloy it also counts how the atoms share the space.", "Our own script averages the atoms' charges, and gives any maximum of the density on a bond between two like atoms of a non-metal or metalloid to those atoms.", "Electrons between the atoms, as in an electride, count as an atom's unless the density has a maximum there.", "The values leave out spin–orbit coupling."], "values": {"mean_charges_e": {"La": 1.83, "Cu": 0.37, "Au": -0.2}, "charges_of_unlike_sites_e": {"Au1": -0.2, "Au2": -0.13, "Au3": -0.24, "Au4": -0.19}, "mean_basin_volumes_Å3": {"La": 21.0, "Cu": 11.3, "Au": 19.3}}, "structure": {"cell": {"a": 5.531, "b": 13.456, "c": 7.082, "beta": 112.07}, "sites": [["La", "2a", 0, 0, 0], ["Cu", "2d", 0, 0.5, 0.5], ["Au", "2c", 0, 0, 0.5], ["Au", "4e", 0.25, 0.25, 0], ["Au", "8j", 0.0977, 0.3947, 0.2194], ["Au", "8j", 0.1874, 0.1686, 0.3542]], "relaxed_in": "r²SCAN", "starting_structure": "a calculated one from the Alexandria database"}, "ground_state": {"method": "r²SCAN", "program": "our DFT code", "energy_above_hull_meV_per_atom": 12, "magnetic_order": "none"}, "run_times": {"this_property": ["Our DFT code, r²SCAN single point with Bader charges (13 atoms, 420 k-points): 31 s on 16 vCPUs (AMD EPYC)."]}}